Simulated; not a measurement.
{"formula": "NbSi2", "space_group": "P6_222", "property": "relaxed structure and ground state", "method": {"name": "PBE", "program": "VASP 6.6.1", "in_general": "The crystal is relaxed with density functional theory in VASP, a plane-wave PAW code, using PBE, a GGA functional, with spin. DFT starts from a learned potential's guess (PET-MAD or PET-OMat) where that lies near the starting structure, and from the starting structure too where the guess goes far. A few collinear magnetic orders are tried wherever a moment survives, and the relaxation keeps the starting symmetry unless such an order lowers it. All this is at 0 K, for perfectly ordered crystals, without zero-point energy, spin–orbit coupling, a Hubbard U or long-range dispersion forces. VASP gives the energies, forces and stresses, and our own optimiser moves the atoms and the cell, with the stress corrected for the finite cutoff."}, "structure": {"cell": {"a": 4.812, "c": 6.615}, "sites": [["Nb", "3c", 0.5, 0, 0], ["Si", "6i", 0.1592, 0.3184, 0]], "relaxed_in": "PBE", "starting_structure": "a measured one from the Crystallography Open Database", "before_relaxation": {"space_group": "P6_222", "cell": {"a": 4.797, "c": 6.592}, "sites": [["Nb", "3c", 0.5, 0, 0], ["Si", "6i", 0.1593, 0.3186, 0]]}}, "values": {"volume_Å3_per_atom": 14.74, "density_g_per_cm3": 5.6, "formation_energy_eV_per_atom": -0.558, "band_gap_eV": 0.0, "magnetic_order": "none"}, "measured": ["Measured at an unlisted temperature: a = 4.797 Å and c = 6.592 Å (Materials Research Society Symposia Proceedings 646 N4.3.1, 2001; COD 1532204). The relaxed volume is 1.0% larger. In the measured cell, the relaxed fractional coordinates put every atom within 0.01 Å of its measured place."], "notes_on_the_results": {"notes": ["Relaxed NbSi₂: space group P6_222, 9 atoms in the primitive cell, 14.74 Å³ per atom, 5.60 g/cm³", "Neighbours: Nb has 10 Si (4 at 2.62, 4 at 2.75 and 2 at 2.84 Å) and 4 Nb at 3.26 Å. Si has 5 Si (2 at 2.57, 1 at 2.65 and 2 at 2.84 Å) and 5 Nb (2 at 2.62, 2 at 2.75 and 1 at 2.84 Å).", "Formation energy: −0.558 eV per atom, from bcc Nb (space group Im-3m) and Si (space group Fd-3m).", "Magnetism: no moments. No lower state came from starting with parallel spins.", "Band gap (PBE): none, so it is a metal. The density of states at the Fermi level, averaged over about 0.1 eV, is 0.39 per eV per atom."]}, "run_times": {"this_calculation": ["VASP, PBE single point, 4 runs (9 atoms): from 14 s (245 k-points, light settings) to 45 s (48 k-points, spin-polarised, light settings) on 16 vCPUs (AMD EPYC), summing to 1.8 min.", "The learned potential PET-OMat, finite-difference Hessian to precondition DFT's relaxation, 2 runs (9 atoms): 8 to 9 s each on 4 vCPUs (AMD EPYC).", "VASP, PBE relaxation, 2 runs (9 atoms, 2 steps): 46 s (245 k-points) and 54 s (384 k-points) on 16 vCPUs (AMD EPYC).", "VASP, PBE single point with band energies (9 atoms, 384 k-points, bands at 100 k-points): 57 s on 16 vCPUs (AMD EPYC).", "Together these used 72 vCPU-minutes."]}}